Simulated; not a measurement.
{"formula": "Ta5AlB2", "space_group": "I4/mcm", "property": "orbital make-up of the electronic states", "method": {"name": "r²SCAN, with Löwdin's projections of the states", "program": "our DFT code", "known_error": "In our tests on 61 crystals, our DFT code and VASP agreed within 0.05 eV on a centre and 1 point on a share nine times in ten, but another choice of orbitals often changes a share by 10 to 60% of itself, and typically moves a centre by 0.1 eV, or by 0.3 for an early metal's d and 0.7 for a metal's p."}, "notes": ["Our DFT code projects the states on free atoms' orbitals, made orthogonal by Löwdin's method, and our own script averages over energy, so counts and shares are approximate.", "A shell's centre is the mean energy of the middle 80% of its filled states, over all its element's atoms, and its marks are the means around their 10% and 90% points. Its count includes its share of the bonds, so a formally empty shell has one too.", "Energies are from the Fermi level, and states are counted down to −17 eV. A shell may have gaps between its marks, so its centre is a mean and needn't be a level. Weight in a distant band can pull a mark far out, and the centre too.", "Densities of states are of both spins, and are converged to about 5%, except beside narrow peaks and in dips. Those at the Fermi level are averaged over about 0.1 eV, so beside a steep edge they take in its tail.", "The rest of the states lies in shells that aren't named, such as most elements' outer s, or in no orbital, as between the atoms. Most metals' empty p shells aren't projected on, so their neighbours' counts and shares take in part of that weight.", "These states are calculated without spin–orbit coupling, which would split Ta 5d."], "values": {"filled_shells": {"Ta 5d": {"electrons_per_atom": 4.0, "centre_eV": -2.13, "lower_mark_eV": -5.6, "upper_mark_eV": -0.5}, "Al 3p": {"electrons_per_atom": 2.5, "centre_eV": -2.47, "lower_mark_eV": -5.5, "upper_mark_eV": -0.8}, "B 2p": {"electrons_per_atom": 2.6, "centre_eV": -3.35, "lower_mark_eV": -6.5, "upper_mark_eV": -1.2}}, "states_at_the_fermi_level_per_eV_per_atom": 0.4, "mean_states_per_eV_per_atom_in_ranges_from_the_fermi_level": {"−1.5 to 0 eV": 0.9, "−0.3 to 0 eV": 0.45, "0 to 0.3 eV": 0.39, "0 to 1.5 eV": 0.28}, "shares_at_the_fermi_level_percent": {"Ta 5d": 84, "B 2p": 5, "Al 3p": 3, "the rest": 7}, "states_at_the_fermi_level_per_eV_per_atom_of_its_element": {"Ta 5d": 0.54, "Al 3p": 0.098, "B 2p": 0.083}}, "structure": {"cell": {"a": 6.27, "c": 11.715}, "sites": [["Ta", "4c", 0, 0, 0], ["Ta", "16l", 0.1683, 0.6683, 0.1351], ["Al", "4a", 0, 0, 0.25], ["B", "8h", 0.3809, 0.8809, 0]], "relaxed_in": "r²SCAN", "starting_structure": "a calculated one from the Alexandria database"}, "ground_state": {"method": "r²SCAN", "program": "our DFT code", "energy_above_hull_meV_per_atom": 42, "magnetic_order": "none"}, "notes_on_the_results": {"notes": ["Within 1.5 eV of the Fermi level the density of states, per eV and atom and averaged over about 0.1 eV, is highest (1.29) at −1.15 eV. It stays above half of that from −1.73 to −0.48 eV, which reaches beyond those 1.5 eV. Within 1.5 eV of the Fermi level it is lowest (0.15) at +0.70 eV."]}, "run_times": {"this_property": ["Our DFT code, r²SCAN single point with density of states (16 atoms, 7×7×7 k-mesh, 12×12×12 k-mesh for the density of states): 21 s on 16 vCPUs (AMD EPYC)."]}}